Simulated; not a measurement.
{"formula": "LaYAgGa", "space_group": "F-43m", "property": "orbital make-up of the electronic states", "method": {"name": "r²SCAN, with Löwdin's projections of the states", "program": "our DFT code", "known_error": "In our tests on 61 crystals, our DFT code and VASP agreed within 0.05 eV on a centre and 1 point on a share nine times in ten, but another choice of orbitals often changes a share by 10 to 60% of itself, and typically moves a centre by 0.1 eV, or by 0.3 for an early metal's d and 0.7 for a metal's p."}, "notes": ["Our DFT code projects the states on free atoms' orbitals, made orthogonal by Löwdin's method, and our own script averages over energy, so counts and shares are approximate.", "A shell's centre is the mean energy of the middle 80% of its filled states, over all its element's atoms, and its marks are the means around their 10% and 90% points. Its count includes its share of the bonds, so a formally empty shell has one too.", "Energies are from the Fermi level, and states are counted down to −12 eV, or −17 for La 5d, Y 4d, Ga 4s and Ga 4p. A shell may have gaps between its marks, so its centre is a mean and needn't be a level. Weight in a distant band can pull a mark far out, and the centre too.", "Densities of states are of both spins, and are converged to about 5%, except beside narrow peaks and in dips. Those at the Fermi level are averaged over about 0.1 eV, so beside a steep edge they take in its tail.", "The rest of the states lies in shells that aren't named, such as most elements' outer s, or in no orbital, as between the atoms. Most metals' empty p shells aren't projected on, so their neighbours' counts and shares take in part of that weight.", "The d shells of La and Y are wide enough to take in part of the neighbours' states, so their weight in the filled states and at the Fermi level can be too high.", "The f shell of La is empty in the free atom, so its count is mixed in from other states, and its weight in the filled states and at the Fermi level depends much on the projection."], "structure": {"cell": {"a": 7.43}, "sites": [["La", "4a", 0, 0, 0], ["Y", "4b", 0.5, 0.5, 0.5], ["Ag", "4c", 0.25, 0.25, 0.25], ["Ga", "4d", 0.75, 0.75, 0.75]], "relaxed_in": "r²SCAN", "starting_structure": "a calculated one from the Alexandria database"}, "values": {"filled_shells": {"La 5d": {"electrons_per_atom": 2.3, "centre_eV": -2.12, "lower_mark_eV": -5.6, "upper_mark_eV": -0.4}, "La 4f": {"electrons_per_atom": 0.2, "centre_eV": -1.4, "lower_mark_eV": -5.0, "upper_mark_eV": -0.3}, "Y 4d": {"electrons_per_atom": 1.8, "centre_eV": -1.96, "lower_mark_eV": -5.4, "upper_mark_eV": -0.4}, "Ag 4d": {"electrons_per_atom": 9.7, "centre_eV": -5.2, "lower_mark_eV": -5.3, "upper_mark_eV": -4.9}, "Ga 4s": {"electrons_per_atom": 1.2, "centre_eV": -6.04, "lower_mark_eV": -6.7, "upper_mark_eV": -3.7}, "Ga 4p": {"electrons_per_atom": 2.5, "centre_eV": -1.51, "lower_mark_eV": -3.7, "upper_mark_eV": -0.5}}, "states_at_the_fermi_level_per_eV_per_atom": 0.64, "mean_states_per_eV_per_atom_in_ranges_from_the_fermi_level": {"−1.5 to 0 eV": 0.66, "−0.3 to 0 eV": 0.37, "0 to 0.3 eV": 1.19, "0 to 1.5 eV": 1.06}, "shares_at_the_fermi_level_percent": {"La 5d": 41, "Y 4d": 40, "Ga 4p": 5, "Ag 4d": 4, "La 4f": 3, "Ga 4s": 1, "the rest": 7}, "states_at_the_fermi_level_per_eV_per_atom_of_its_element": {"La 5d": 1.05, "La 4f": 0.066, "Y 4d": 1.04, "Ag 4d": 0.092, "Ga 4s": 0.021, "Ga 4p": 0.14}}, "ground_state": {"method": "r²SCAN", "program": "our DFT code", "energy_above_hull_meV_per_atom": 48, "magnetic_order": "none"}, "notes_on_the_results": {"notes": ["Within 1.5 eV of the Fermi level the density of states, per eV and atom and averaged over about 0.1 eV, is highest (2.03) at the upper end of that range. Within 1.5 eV of the Fermi level it is lowest (0.30) at +0.65 eV."]}, "run_times": {"this_property": ["Our DFT code, r²SCAN single point with density of states (4 atoms, 8×8×8 k-mesh, 15×15×15 k-mesh for the density of states): 21 s on 4 vCPUs (AMD EPYC)."]}}